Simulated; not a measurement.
{"formula": "BaSrF4", "space_group": "I4_1/amd", "property": "Seebeck coefficient against doping and temperature", "of": {"carriers": "holes"}, "method": {"name": "Boltzmann equation at a constant relaxation time, on r²SCAN's bands with spin–orbit coupling", "program": "The DFT code and BoltzTraP2 26.3.1", "known_error": "In our only tests with gaps over 1 eV in r²SCAN, on three oxides and TiCoSb, whose gaps reach 2.2 eV, it fell short of all 14 measured coefficients, typically by a third."}, "notes": ["BoltzTraP2 interpolated the bands from 79 k-points that symmetry leaves distinct, and misses further points near the edges by about 2 meV.", "Each mass is that of one parabolic band with as many holes and the same conductivity or Seebeck coefficient.", "The values without an axis are for grains of all orientations side by side.", "While one sign of carrier conducts, the coefficient depends on how the relaxation time changes with energy, and not on its length. The second set of values has scattering in proportion to the density of states, which in doped crystals missed measurements by more, nearly always falling short, and sometimes had the wrong sign.", "Doping only moves the Fermi level in the static crystal's bands, which is crude at 10²¹ per cm³. Phonon drag and polarons are left out, and whether the crystal can be so doped or so heated isn't calculated.", "The remaining notes are on the crystal's structure and ground state.", "The gap of a halide in r²SCAN is typically 25 to 35% too narrow, by our tests."], "caution": "Some of these results are doubtful; see the notes after them.", "structure": {"origin_choice": 2, "cell": {"a": 6.012, "c": 11.922}, "sites": [["Ba", "4a", 0, 0.75, 0.125], ["Sr", "4b", 0, 0.25, 0.375], ["F", "16f", 0.2665, 0, 0]], "relaxed_in": "r²SCAN", "starting_structure": "a calculated one from the Alexandria database"}, "values": {"net_doping_per_cm3": [1e+18, 1e+19, 1e+20, 1e+21], "seebeck_coefficient_microvolt_per_K": {"300 K": [824, 626, 428, 230], "600 K": [875, 677, 479, 280], "900 K": [915, 716, 518, 320]}, "seebeck_coefficient_with_scattering_by_density_of_states_microvolt_per_K": {"300 K": [783, 584, 387, 194], "600 K": [854, 656, 458, 260], "900 K": [900, 702, 504, 306]}, "seebeck_coefficient_by_axis_microvolt_per_K": {"a": {"300 K": [823, 624, 426, 228], "600 K": [868, 670, 472, 273], "900 K": [904, 706, 507, 309]}, "c": {"300 K": [870, 672, 474, 276], "600 K": [969, 772, 573, 376], "900 K": [1007, 809, 610, 412]}}, "conductivity_over_relaxation_time_1e18_per_ohm_m_s": {"300 K": [0.004, 0.04, 0.4, 3.8], "600 K": [0.0024, 0.024, 0.24, 2.3], "900 K": [0.0017, 0.017, 0.17, 1.7]}, "conductivity_over_relaxation_time_by_axis_1e18_per_ohm_m_s": {"a": {"300 K": [0.0058, 0.058, 0.58, 5.5], "600 K": [0.0034, 0.034, 0.34, 3.3], "900 K": [0.0023, 0.023, 0.23, 2.3]}, "c": {"300 K": [0.00045, 0.0045, 0.045, 0.45], "600 K": [0.00049, 0.0049, 0.049, 0.49], "900 K": [0.00054, 0.0055, 0.055, 0.55]}}, "fermi_level_below_the_valence_band_top_eV": {"300 K": [-0.2, -0.14, -0.08, -0.01], "600 K": [-0.44, -0.33, -0.21, -0.08], "900 K": [-0.71, -0.53, -0.35, -0.17]}, "conductivity_mass_in_electron_masses": {"300 K": [7.0, 7.0, 7.1, 7.4], "600 K": [12, 12, 12, 12], "900 K": [16, 16, 16, 17]}, "seebeck_mass_in_electron_masses": {"300 K": [13, 13, 13, 12], "600 K": [9.6, 9.6, 9.6, 9.3], "900 K": [8.7, 8.7, 8.7, 8.6]}, "highest_power_factor_over_relaxation_time_1e10_W_per_m_K2_s": {"300 K": 20, "600 K": 18, "900 K": 17}, "doping_at_that_power_factor_per_cm3": {"300 K": 1e+21, "600 K": 1e+21, "900 K": 1e+21}, "seebeck_coefficient_at_that_power_factor_microvolt_per_K": {"300 K": 230, "600 K": 280, "900 K": 320}, "gap_of_these_bands_eV": 7.38}, "ground_state": {"method": "r²SCAN", "program": "dft", "energy_above_hull_meV_per_atom": 14, "magnetic_order": "none"}, "notes_on_the_results": {"notes": ["The holes are so heavy that they may hop rather than move in bands, which the calculation assumes.", "The bands have a gap of 7.38 eV, against a gap of 7.39 eV without spin–orbit coupling.", "Within 0.3 eV of their top, the valence bands have maxima at the zone-boundary point k = (0.5, 0, 0.5) (2 valleys), at the zone-boundary point k = (0.5, 0.5, 0) (2 valleys, shared by 2 bands, 0.02 eV lower), at the zone-boundary point k = (0.5, 0, 0.5) (2 valleys, 0.03 eV lower), at a point near k = (0.49, 0.24, 0.5) (one valley, 0.14 eV lower) and further off at other points. Here k is in the reciprocal axes of the conventional cell. Valleys with a barrier of under 15 meV between them count as one.", "The highest power factor is sought among the dopings of 10¹⁷ to 10²¹ per cm³ that give the coefficient the carriers' own sign, and leave the Fermi level within 0.5 eV of the gap. At 300, 600 and 900 K it is still rising at one of those limits."]}, "run_times": {"this_property": ["r²SCAN+SOC single point with band energies, 3 runs (12 atoms, 75 k-points): from 12 s (bands at 16 k-points) to 25 s (bands at 76 k-points) on 16 vCPUs (Intel Xeon), summing to 51 s.", "BoltzTraP2, band interpolation and Boltzmann transport (12 atoms, 23 bands, 79 irreducible k-points): 6 s on 4 vCPUs (AMD EPYC).", "BoltzTraP2, band interpolation and search for valleys (12 atoms, 23 bands, 79 irreducible k-points): 2 s on 4 vCPUs (AMD EPYC).", "Together these used 14 vCPU-minutes."]}}